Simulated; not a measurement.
{"series": "Co(CO)3* → Co(CO)2* + CO* on CoSi₂(111)", "what_changes": "the layer that covers the face", "about": "These values are gathered from the members' own records, and the series may have further members that aren't given here. A pair of members is compared in the methods that have both. The methods disagree on it if two put it in opposite orders, each by more than any stated margin, and it's otherwise too close to tell if one is within that margin. Signs are counted likewise. A percentage is null where the mean size is within the margin. Agreement between methods doesn't show that they're right.", "quantities": [{"quantity": "the top above the reactants, in eV", "methods_and_checks": ["Plane-wave PAW DFT. rev-vdW-DF2 made the structures and vibrations, from starts that learned potentials proposed, and r²SCAN+rVV10, optB88-vdW and RPBE are single points on those structures. optB88-vdW is close kin to rev-vdW-DF2, so their agreement shows little. RPBE has no dispersion, so it binds large fragments too weakly, to the slab and to each other. A star marks what is adsorbed. Energies are electronic, with no zero-point energy unless they say so. PET-MAD ran with D3 dispersion. A covered cell keeps its whole layer, and no barrier to getting through that is counted. Against 15 barriers of small molecules on Ru, Rh, Ir and NiAl, derived from measurements (three are those of functionals that match molecular beams, one of them RPBE), the mean absolute error was 0.41 eV (46% of the mean size) in rev-vdW-DF2, 0.50 (55%) in r²SCAN+rVV10, 0.35 (39%) in optB88-vdW and 0.16 (18%) in RPBE. On average rev-vdW-DF2 put the 7 from the gas 0.56 eV (77%) too low, the 5 splittings on the surface 0.29 eV (31%) too low and the 3 recombinations 0.28 eV (22%) too high. In rev-vdW-DF2, 29 differences between them of over 0.2 eV (0.87 on average) were 58% off, and 86% had the right sign. So rev-vdW-DF2 missed our pass mark (0.2 eV and 25%, with differences under 50% off and 85% right in sign). RPBE met it. Trends between faces are barely tested. No measured case had a halogen, a precursor or a large ligand, or was on Mo or a silicide. That check is of clean faces. Among spectators only two values were checked, water's binding among O on Ru and CO's barrier to burning among O on Rh (with 0.44 of a layer, against the measured 0.5), and the mean absolute error was 0.18 eV (20% of the mean size) in rev-vdW-DF2, 0.33 (37%) in r²SCAN+rVV10, 0.18 (21%) in optB88-vdW and 0.27 (30%) in RPBE. These are too few for a pass."], "members": [{"member": "Co*, 3 in the cell, or 2.7 a nm²", "note": "Its own record lists doubts.", "rev-vdW-DF2": 0.11, "r²SCAN+rVV10": 0.16, "optB88-vdW": 0.1, "RPBE": 0.12}, {"member": "Si*, 18 in the cell, or 16.1 a nm²", "note": "Its own record lists doubts.", "rev-vdW-DF2": 0.28, "r²SCAN+rVV10": 0.26, "optB88-vdW": 0.27, "RPBE": 0.31}], "agreement": {"margin": 0.05, "all methods but RPBE": {"on_each_member's_sign": {"agree": 2, "disagree": 0}, "on_each_pair's_order": {"agree": 1, "disagree": 0}}, "all methods": {"on_each_member's_sign": {"agree": 2, "disagree": 0}, "on_each_pair's_order": {"agree": 1, "disagree": 0}}, "r²SCAN+rVV10 against rev-vdW-DF2": {"on_each_member's_sign": {"agree": 2, "disagree": 0}, "on_each_pair's_order": {"agree": 1, "disagree": 0}, "mean_difference": 0.015, "mean_absolute_difference_as_percent_of_the_mean_size": 17.9, "mean_absolute_difference_in_changes_between_members_as_percent_of_their_mean_size": 41.2}, "optB88-vdW against rev-vdW-DF2": {"on_each_member's_sign": {"agree": 2, "disagree": 0}, "on_each_pair's_order": {"agree": 1, "disagree": 0}, "mean_difference": -0.01, "mean_absolute_difference_as_percent_of_the_mean_size": 5.1, "mean_absolute_difference_in_changes_between_members_as_percent_of_their_mean_size": 0.0}, "RPBE against rev-vdW-DF2": {"on_each_member's_sign": {"agree": 2, "disagree": 0}, "on_each_pair's_order": {"agree": 1, "disagree": 0}, "mean_difference": 0.02, "mean_absolute_difference_as_percent_of_the_mean_size": 10.3, "mean_absolute_difference_in_changes_between_members_as_percent_of_their_mean_size": 11.8}}}]}